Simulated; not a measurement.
{"formula": "CsK2VSe4", "space_group": "I-42m", "property": "orbital make-up of the electronic states", "method": {"name": "r²SCAN+rVV10, with Löwdin's projections of the states", "program": "our DFT code", "known_error": "In our tests on 61 crystals, our DFT code and VASP agreed within 0.05 eV on a centre and 1 point on a share nine times in ten, but another choice of orbitals often changes a share by 10 to 60% of itself, and typically moves a centre by 0.1 eV, or by 0.3 for an early metal's d and 0.7 for a metal's p."}, "notes": ["Our DFT code projects the states on free atoms' orbitals, made orthogonal by Löwdin's method, and our own script averages over energy, so counts and shares are approximate.", "A shell's centre is the mean energy of the middle 80% of its filled states, over all its element's atoms, and its marks are the means around their 10% and 90% points. Its count includes its share of the bonds, so a formally empty shell has one too.", "Energies are from the valence-band top, and states are counted down to −17 eV. A shell may have gaps between its marks, so its centre is a mean and needn't be a level. Weight in a distant band can pull a mark far out, and the centre too.", "The shares of the highest filled and the lowest empty state are means over any states that are degenerate with them. Those within 0.3 eV can differ, since a flatter band nearby can outweigh that state.", "The rest of the states lies in shells that aren't named, such as most elements' outer s, or in no orbital, as between the atoms. Most metals' empty p shells aren't projected on, so their neighbours' counts and shares take in part of that weight.", "The empty d shell of Cs isn't projected on, so the other atoms' shares take in part of that weight.", "These states are calculated without spin–orbit coupling, which would split Cs 5p and Se 4p.", "The remaining notes are on the crystal's structure and ground state.", "The gap in r²SCAN+rVV10 is typically 20 to 30% too narrow, by our tests."], "values": {"filled_shells": {"Cs 5p": {"electrons_per_atom": 6.0, "centre_eV": -7.9, "lower_mark_eV": -8.0, "upper_mark_eV": -7.8}, "K 3p": {"electrons_per_atom": 6.0, "centre_eV": -13.35, "lower_mark_eV": -13.4, "upper_mark_eV": -13.2}, "V 3d": {"electrons_per_atom": 3.7, "centre_eV": -1.87, "lower_mark_eV": -3.8, "upper_mark_eV": -1.5}, "Se 4p": {"electrons_per_atom": 4.8, "centre_eV": -1.35, "lower_mark_eV": -2.3, "upper_mark_eV": -0.2}}, "shares_within_0.3_eV_of_the_valence_band_top_percent": {"Se 4p": 97, "the rest": 3}, "shares_within_0.3_eV_of_the_conduction_band_bottom_percent": {"V 3d": 69, "Se 4p": 21, "the rest": 10}, "shares_of_the_highest_filled_state_percent": {"Se 4p": 98, "the rest": 2}, "shares_of_the_lowest_empty_state_percent": {"V 3d": 73, "Se 4p": 11, "the rest": 16}}, "structure": {"cell": {"a": 8.067, "c": 8.875}, "sites": [["Cs", "2a", 0, 0, 0], ["K", "4d", 0, 0.5, 0.25], ["V", "2b", 0, 0, 0.5], ["Se", "8i", 0.1662, 0.1662, 0.3575]], "relaxed_in": "r²SCAN+rVV10", "starting_structure": "a calculated one from the Alexandria database"}, "ground_state": {"method": "r²SCAN+rVV10", "program": "our DFT code", "energy_above_hull_meV_per_atom": 96, "magnetic_order": "none"}, "notes_on_the_results": {"notes": ["The highest energy at which Cs 5p holds most of the states is −7.76 eV, and the next band begins 5.05 eV above that. The highest energy at which K 3p holds most of the states is −13.26 eV, and the next band begins 1.25 eV above that."]}, "run_times": {"this_property": ["Our DFT code, r²SCAN+rVV10 single point with density of states (8 atoms, 5×5×5 k-mesh, 10×10×10 k-mesh for the density of states): 32 s on 16 vCPUs (Intel Xeon)."]}}